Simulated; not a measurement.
{"material": "Hf₂Ga on GaN(10-10)", "family": "contacts to nitride semiconductors", "design": {"semiconductor": "GaN", "face": "(10-10)", "contact": "Hf2Ga"}, "name": "Hf₂Ga on GaN(10-10)", "semiconductor": "GaN", "semiconductor_face": "(10-10)", "contact": "Hf2Ga", "contact_structure": "relaxed from COD 1524524", "contact_space_group": "I4/mcm", "spin": "none, so any magnetic order is left out", "terminating_element": null, "segregated_element": null, "method": "Periodic cells of alternating semiconductor and contact, each with two interfaces and its own orientation of the contact, which takes the strain. The learned potential PET-MAD chose each cell's endings and arrangement. Our DFT code then relaxed all but the semiconductor's middle in r²SCAN (PAW, 480 eV). A barrier joins r²SCAN's Fermi level to the bulk's HSE06 band edges through the electrostatic potential in that middle, with spin–orbit coupling in the valence edge. It and the interface energy are means of the cell's two interfaces. The interface energy is against the bulk semiconductor and the strained contact, whose strain energy is the learned potential's, at the chemical potentials given, which are in the middle of any range that is left free, and against the pure element for any added atoms. That with no reservoir has each cell at the potentials that favour it least, of those that the two crystals allow. A relaxation has settled once its forces are under 0.12 eV/Å and the next step promises under 0.03 eV, or once they are under 0.35 eV/Å and two steps have gained under 0.03 eV.", "check_against_measurements": {"summary": "This method failed its comparison with measurements on such contacts. Against published electron barriers of 13 contacts on GaN and AlN, it was 1.16 eV off (root mean square), though studies of n-type and p-type layers differ by more than that among themselves. Within one study, the difference between two contacts was 1.00 eV off, which is worse than the 0.42 eV of predicting none. AlGaN₂, BN, most compounds and interface energies are unchecked. That comparison came before the search was made to favour stoichiometric faces, and a rerun of most of its cases was still worse than predicting none. The calculated gaps of GaN and AlN are 3.15 and 5.61 eV, against a measured 3.43 (Liu et al., MRS Proceedings) and 6.02 (Physical Review B 82, 075208, 2010). So these values are this method's, and aren't known to be a real contact's.", "properties": {}}, "notes": ["every interface is clean and at 0 K; the search lets the outer 3 to 4 Å of each crystal mix, which for a reactive metal can take up most or all of the contact, as that may be only 11 Å thick", "the search is short and can miss the lowest arrangement, and the barriers have no image lowering or band bending", "the k-mesh is shifted to leave out the zone's centre, so states at a band's very edge aren't sampled; a negative barrier means that the Fermi level lies in the band, and its size is rough", "VASP supplied the band edges' small steps from the k-mesh to the true extrema, and the spin–orbit shift", "in choosing the cells, any more or less N than a stoichiometric face has was priced at whichever end of the semiconductor's range of chemical potentials favours it least"], "caution": "Some of these results are doubtful; see the notes after them.", "electron_barrier_eV": 0.53, "hole_barrier_eV": 2.62, "hse06_band_gap_eV": 3.15, "interface_energy_J_per_m2": -0.66, "interface_energy_with_no_reservoir_J_per_m2": 0.07, "values_are": "means over the cells", "cells_without_a_result": 0, "barrier_standard_error_eV": 0.21, "barrier_standard_error_is": "from the difference between a cell's two interfaces", "chemical_potentials_against_the_elements_eV": {"Ga": -0.65, "N": -0.65, "Hf": -0.37}, "cells": [{"contact_face": "(100)", "contact_strains_percent": [-1.4, -4.5], "area_angstrom2": 33.1, "formula": "Ga34Hf19N29", "electron_barrier_eV": 0.62, "hole_barrier_eV": 2.53, "interface_energy_J_per_m2": -0.7, "rough_electron_barriers_at_the_semiconductors_upper_and_lower_faces_from_the_field_in_its_middle_eV": [0.71, 0.53], "k_mesh": [6, 4, 1], "largest_force_eV_per_angstrom": 0.08, "relaxation_settled": true, "thickest_mixed_layer_angstrom": 1.8, "contact_atoms": 25, "contact_atoms_over_3.6_angstrom_from_the_semiconductors": 12, "structure_from_the_learned_potential": {"lattice_angstrom": [[0.0, 5.194, 0.0], [-6.377, 0.0, 0.0], [0.0, 0.744, 34.34]], "species": ["Ga", "Ga", "Hf", "Hf", "Hf", "Hf", "N", "N", "Ga", "Ga", "Hf", "Hf", "N", "Ga", "Ga", "N", "N", "Ga", "Ga", "N", "Ga", "N", "Ga", "N", "Ga", "N", "Ga", "N", "Ga", "N", "Ga", "N", "Ga", "N", "Ga", "N", "Ga", "N", "Ga", "N", "Ga", "N", "Ga", "N", "Ga", "N", "Ga", "N", "Ga", "N", "Ga", "N", "Ga", "Ga", "N", "N", "N", "N", "Ga", "Ga", "N", "Ga", "Hf", "Ga", "N", "Hf", "N", "Hf", "Hf", "Hf", "Ga", "Ga", "Hf", "Hf", "Hf", "Hf", "Ga", "Ga", "Hf", "Hf", "Hf", "Hf"], "cartesian_positions_angstrom": [[-5.9, 0.768, -13.943], [-5.904, 3.405, -13.895], [-1.743, 2.111, -12.518], [-3.558, 4.605, -12.419], [-4.803, 1.986, -11.879], [-0.296, 4.755, -11.564], [-1.796, 3.622, -10.635], [-5.165, 3.625, -10.503], [-2.439, 0.765, -10.122], [-4.869, 0.498, -9.566], [-0.296, 2.501, -9.472], [-3.418, 3.214, -9.399], [-0.029, 3.227, -7.472], [-6.34, 5.223, -7.427], [-3.198, 0.05, -7.323], [-3.206, 3.27, -7.316], [-1.572, 0.647, -6.468], [-4.821, 2.603, -6.435], [-1.599, 2.609, -6.44], [-4.783, 0.651, -6.386], [-4.784, -0.005, -4.563], [-4.793, 3.238, -4.614], [-1.589, 0.001, -4.589], [-1.59, 3.238, -4.618], [0.0, 2.599, -3.682], [0.0, 0.642, -3.682], [-3.188, 2.599, -3.682], [-3.188, 0.642, -3.682], [-3.188, 0.002, -1.841], [-3.188, 3.239, -1.841], [0.0, 0.002, -1.841], [0.0, 3.239, -1.841], [-4.783, 2.599, -0.92], [-4.783, 0.642, -0.92], [-1.594, 2.599, -0.92], [-1.594, 0.642, -0.92], [-1.594, 0.002, 0.92], [-1.594, 3.239, 0.92], [-4.783, 0.002, 0.92], [-4.783, 3.239, 0.92], [-3.188, 2.599, 1.841], [-3.188, 0.642, 1.841], [0.0, 2.599, 1.841], [0.0, 0.642, 1.841], [0.0, 0.002, 3.682], [0.0, 3.239, 3.682], [-3.188, 0.002, 3.682], [-3.188, 3.239, 3.682], [-1.606, 2.596, 4.576], [-1.583, 0.645, 4.588], [-4.788, 2.613, 4.618], [-4.771, 0.65, 4.618], [-1.547, 5.188, 6.387], [-4.702, 5.219, 6.442], [-1.676, 3.228, 6.404], [-4.838, 3.254, 6.501], [-6.336, 0.704, 7.381], [-3.081, 0.596, 7.419], [-0.117, 2.653, 7.386], [-3.238, 2.599, 7.457], [-0.731, 3.589, 9.052], [-5.766, 5.12, 9.081], [-2.297, 5.081, 9.34], [-3.984, 2.659, 9.965], [-0.671, 0.779, 10.599], [-0.632, 2.844, 10.992], [-2.799, 4.106, 11.147], [-4.75, 0.303, 11.478], [-1.732, 0.307, 12.496], [-3.596, 2.838, 12.705], [-5.917, 4.127, 13.566], [-5.873, 1.563, 13.666], [-3.644, 0.246, 14.764], [-1.688, 2.828, 14.815], [-4.928, 2.86, 15.968], [-0.473, 0.246, 15.97], [-2.692, 4.144, 17.116], [-2.704, 1.545, 17.125], [-0.452, 2.847, 18.124], [-4.944, 0.234, 18.124], [-1.772, 0.242, 19.476], [-3.611, 2.868, 19.468]]}, "structure_relaxed_in_r2scan": {"lattice_angstrom": [[0.0, 5.194, 0.0], [-6.377, 0.0, 0.0], [-0.047, 0.755, 34.321]], "species": ["Ga", "Ga", "Hf", "Hf", "Hf", "Hf", "N", "N", "Ga", "Ga", "Hf", "Hf", "N", "Ga", "Ga", "N", "N", "Ga", "Ga", "N", "Ga", "N", "Ga", "N", "Ga", "N", "Ga", "N", "Ga", "N", "Ga", "N", "Ga", "N", "Ga", "N", "Ga", "N", "Ga", "N", "Ga", "N", "Ga", "N", "Ga", "N", "Ga", "N", "Ga", "N", "Ga", "N", "Ga", "Ga", "N", "N", "N", "N", "Ga", "Ga", "N", "Ga", "Hf", "Ga", "N", "Hf", "N", "Hf", "Hf", "Hf", "Ga", "Ga", "Hf", "Hf", "Hf", "Hf", "Ga", "Ga", "Hf", "Hf", "Hf", "Hf"], "cartesian_positions_angstrom": [[-5.892, 0.744, -13.922], [-5.892, 3.38, -13.901], [-1.72, 2.119, -12.544], [-3.549, 4.609, -12.481], [-4.801, 2.01, -11.874], [-0.267, 4.702, -11.574], [-1.745, 3.553, -10.654], [-5.108, 3.688, -10.475], [-2.389, 0.738, -10.127], [-4.832, 0.452, -9.607], [-0.253, 2.417, -9.448], [-3.344, 3.188, -9.41], [-0.027, 3.222, -7.456], [-6.363, 5.242, -7.487], [-3.21, 0.064, -7.33], [-3.206, 3.278, -7.314], [-1.584, 0.651, -6.458], [-4.825, 2.612, -6.44], [-1.598, 2.61, -6.446], [-4.797, 0.664, -6.392], [-4.785, 0.002, -4.581], [-4.792, 3.244, -4.602], [-1.59, 0.003, -4.604], [-1.59, 3.24, -4.608], [0.0, 2.599, -3.682], [0.0, 0.642, -3.682], [-3.188, 2.599, -3.682], [-3.188, 0.642, -3.682], [-3.188, 0.002, -1.841], [-3.188, 3.239, -1.841], [0.0, 0.002, -1.841], [0.0, 3.239, -1.841], [-4.783, 2.599, -0.92], [-4.783, 0.642, -0.92], [-1.594, 2.599, -0.92], [-1.594, 0.642, -0.92], [-1.594, 0.002, 0.92], [-1.594, 3.239, 0.92], [-4.783, 0.002, 0.92], [-4.783, 3.239, 0.92], [-3.188, 2.599, 1.841], [-3.188, 0.642, 1.841], [0.0, 2.599, 1.841], [0.0, 0.642, 1.841], [0.0, 0.002, 3.682], [0.0, 3.239, 3.682], [-3.188, 0.002, 3.682], [-3.188, 3.239, 3.682], [-1.605, 2.598, 4.589], [-1.583, 0.648, 4.58], [-4.789, 2.614, 4.63], [-4.769, 0.652, 4.609], [-1.529, 5.199, 6.395], [-4.69, 5.228, 6.452], [-1.662, 3.241, 6.403], [-4.83, 3.264, 6.489], [-6.317, 0.71, 7.364], [-3.068, 0.612, 7.41], [-0.107, 2.658, 7.4], [-3.231, 2.606, 7.463], [-0.682, 3.58, 9.065], [-5.751, 5.106, 9.072], [-2.277, 5.057, 9.344], [-3.932, 2.624, 9.963], [-0.66, 0.763, 10.568], [-0.661, 2.779, 11.03], [-2.824, 4.09, 11.106], [-4.813, 0.284, 11.498], [-1.742, 0.258, 12.496], [-3.631, 2.822, 12.673], [-5.951, 4.109, 13.577], [-5.919, 1.542, 13.674], [-3.652, 0.222, 14.735], [-1.739, 2.818, 14.805], [-4.951, 2.83, 15.956], [-0.5, 0.234, 15.977], [-2.735, 4.124, 17.094], [-2.736, 1.523, 17.098], [-0.492, 2.821, 18.096], [-4.966, 0.224, 18.119], [-1.782, 0.219, 19.404], [-3.635, 2.842, 19.442]]}}, {"contact_face": "(110)", "contact_strains_percent": [4.2, -4.2], "area_angstrom2": 49.7, "formula": "Ga54Hf30N46", "electron_barrier_eV": 0.44, "hole_barrier_eV": 2.71, "interface_energy_J_per_m2": -0.62, "rough_electron_barriers_at_the_semiconductors_upper_and_lower_faces_from_the_field_in_its_middle_eV": [0.04, 0.84], "k_mesh": [6, 4, 1], "largest_force_eV_per_angstrom": 0.046, "relaxation_settled": true, "thickest_mixed_layer_angstrom": 1.7, "contact_atoms": 42, "contact_atoms_over_3.6_angstrom_from_the_semiconductors": 24, "structure_from_the_learned_potential": {"lattice_angstrom": [[0.0, 5.194, 0.0], [-9.565, 0.0, 0.0], [-4.674, -1.096, 37.26]], "species": ["Hf", "Hf", "Hf", "Hf", "Hf", "N", "Hf", "N", "N", "N", "Hf", "Hf", "Ga", "Ga", "Ga", "N", "Ga", "N", "Ga", "Ga", "N", "Ga", "N", "Ga", "N", "N", "Ga", "Ga", "N", "Ga", "N", "Ga", "N", "Ga", "N", "Ga", "N", "Ga", "N", "Ga", "N", "Ga", "N", "Ga", "N", "Ga", "N", "Ga", "N", "Ga", "N", "Ga", "N", "Ga", "N", "Ga", "N", "Ga", "N", "Ga", "N", "Ga", "N", "Ga", "N", "Ga", "N", "Ga", "N", "Ga", "N", "Ga", "N", "Ga", "N", "Ga", "Ga", "Ga", "N", "N", "N", "N", "Ga", "N", "Ga", "N", "Ga", "Ga", "N", "Ga", "N", "Hf", "N", "N", "Ga", "N", "N", "Hf", "Hf", "Hf", "Hf", "Hf", "Ga", "Ga", "Ga", "Ga", "Hf", "Hf", "Hf", "Hf", "Hf", "Hf", "Hf", "Hf", "Ga", "Ga", "Ga", "Ga", "Hf", "Hf", "Hf", "Hf", "Hf", "Hf", "Hf", "Hf", "Ga", "Ga", "Ga", "Ga"], "cartesian_positions_angstrom": [[-4.162, 0.082, -13.271], [-9.041, 2.663, -13.254], [-7.25, 5.017, -12.044], [-2.658, 2.815, -11.882], [-0.807, 0.28, -11.755], [-7.659, 2.981, -11.743], [-5.684, 2.464, -11.625], [-2.799, 4.915, -11.514], [-0.723, 2.366, -11.359], [-8.803, 5.12, -10.358], [-4.414, 5.068, -10.264], [-8.879, 3.087, -10.01], [-7.049, 0.732, -9.506], [-3.577, 2.339, -9.193], [-6.16, 3.035, -8.993], [-9.508, 3.216, -7.632], [-3.258, 0.053, -7.531], [-3.215, 3.233, -7.423], [-6.354, 5.229, -7.234], [-0.0, 5.046, -7.133], [-6.346, 3.282, -7.118], [-1.576, 2.595, -6.594], [-1.611, 0.631, -6.545], [-8.006, 2.591, -6.459], [-8.017, 0.646, -6.394], [-4.755, 0.655, -6.369], [-4.726, 2.595, -6.352], [-4.774, -0.008, -4.561], [-4.77, 3.247, -4.55], [-1.612, -0.004, -4.608], [-1.581, 3.221, -4.698], [-7.969, -0.014, -4.537], [-7.99, 3.232, -4.613], [-6.377, 2.599, -3.682], [-6.377, 0.642, -3.682], [-3.188, 2.599, -3.682], [-3.188, 0.642, -3.682], [0.0, 2.599, -3.682], [0.0, 0.642, -3.682], [-3.188, 0.002, -1.841], [-3.188, 3.239, -1.841], [0.0, 0.002, -1.841], [0.0, 3.239, -1.841], [-6.377, 0.002, -1.841], [-6.377, 3.239, -1.841], [-4.783, 2.599, -0.92], [-4.783, 0.642, -0.92], [-1.594, 2.599, -0.92], [-1.594, 0.642, -0.92], [-7.971, 2.599, -0.92], [-7.971, 0.642, -0.92], [-1.594, 0.002, 0.92], [-1.594, 3.239, 0.92], [-7.971, 0.002, 0.92], [-7.971, 3.239, 0.92], [-4.783, 0.002, 0.92], [-4.783, 3.239, 0.92], [-3.188, 2.599, 1.841], [-3.188, 0.642, 1.841], [0.0, 2.599, 1.841], [0.0, 0.642, 1.841], [-6.377, 2.599, 1.841], [-6.377, 0.642, 1.841], [0.0, 0.002, 3.682], [0.0, 3.239, 3.682], [-6.377, 0.002, 3.682], [-6.377, 3.239, 3.682], [-3.188, 0.002, 3.682], [-3.188, 3.239, 3.682], [-1.599, 2.601, 4.581], [-1.6, 0.648, 4.601], [-7.961, 2.602, 4.583], [-7.96, 0.651, 4.586], [-4.789, 2.602, 4.604], [-4.79, 0.641, 4.63], [-7.923, 5.187, 6.373], [-1.612, 5.192, 6.397], [-4.811, 5.188, 6.439], [-7.928, 3.241, 6.45], [-1.616, 3.239, 6.457], [-4.808, 3.233, 6.496], [-9.531, 0.67, 7.22], [-9.546, 2.613, 7.303], [-3.212, 0.643, 7.375], [-3.204, 2.615, 7.377], [-6.391, 0.636, 7.429], [-6.386, 2.605, 7.463], [-9.467, 5.175, 8.938], [-9.49, 3.252, 9.132], [-6.453, 5.201, 9.242], [-3.245, 3.155, 9.31], [-3.244, 5.249, 9.363], [-6.407, 3.229, 9.387], [-1.421, 0.679, 9.932], [-1.488, 2.702, 10.279], [-8.022, 0.596, 10.3], [-5.0, 0.622, 10.408], [-8.085, 2.753, 10.659], [-4.813, 2.68, 10.724], [-0.314, 0.156, 11.604], [-6.487, 0.298, 12.245], [-1.599, 2.87, 13.008], [-6.452, 2.88, 13.166], [-4.089, 4.157, 13.241], [-8.729, 1.636, 13.5], [-1.813, 0.274, 13.738], [-8.747, 4.212, 14.388], [-4.179, 1.564, 14.409], [-0.808, 1.72, 15.92], [-5.7, 4.245, 15.79], [-7.208, 1.547, 15.837], [-2.622, 4.04, 15.905], [-8.831, 4.234, 17.33], [-4.156, 1.566, 17.322], [-1.71, 0.292, 18.183], [-6.48, 2.91, 18.223], [-8.836, 1.631, 18.272], [-4.125, 4.176, 18.279], [-1.709, 2.892, 19.117], [-6.487, 0.309, 19.174], [-3.266, 0.364, 20.62], [-8.063, 2.991, 20.641], [-0.092, 0.223, 20.584], [-4.892, 2.798, 20.61], [-1.68, 2.864, 22.013], [-6.508, 0.299, 22.072], [-4.097, 4.176, 23.032], [-8.893, 1.587, 23.036], [-1.632, 0.258, 22.968], [-6.449, 2.894, 22.962]]}, "structure_relaxed_in_r2scan": {"lattice_angstrom": [[0.0, 5.194, 0.0], [-9.565, 0.0, 0.0], [-4.716, -1.083, 37.176]], "species": ["Hf", "Hf", "Hf", "Hf", "Hf", "N", "Hf", "N", "N", "N", "Hf", "Hf", "Ga", "Ga", "Ga", "N", "Ga", "N", "Ga", "Ga", "N", "Ga", "N", "Ga", "N", "N", "Ga", "Ga", "N", "Ga", "N", "Ga", "N", "Ga", "N", "Ga", "N", "Ga", "N", "Ga", "N", "Ga", "N", "Ga", "N", "Ga", "N", "Ga", "N", "Ga", "N", "Ga", "N", "Ga", "N", "Ga", "N", "Ga", "N", "Ga", "N", "Ga", "N", "Ga", "N", "Ga", "N", "Ga", "N", "Ga", "N", "Ga", "N", "Ga", "N", "Ga", "Ga", "Ga", "N", "N", "N", "N", "Ga", "N", "Ga", "N", "Ga", "Ga", "N", "Ga", "N", "Hf", "N", "N", "Ga", "N", "N", "Hf", "Hf", "Hf", "Hf", "Hf", "Ga", "Ga", "Ga", "Ga", "Hf", "Hf", "Hf", "Hf", "Hf", "Hf", "Hf", "Hf", "Ga", "Ga", "Ga", "Ga", "Hf", "Hf", "Hf", "Hf", "Hf", "Hf", "Hf", "Hf", "Ga", "Ga", "Ga", "Ga"], "cartesian_positions_angstrom": [[-4.09, 0.141, -13.292], [-8.983, 2.675, -13.231], [-7.258, 5.074, -12.044], [-2.646, 2.829, -11.852], [-0.804, 0.291, -11.762], [-7.681, 3.058, -11.682], [-5.659, 2.552, -11.642], [-2.798, 5.078, -11.553], [-0.7, 2.384, -11.389], [-8.843, 5.165, -10.294], [-4.368, 5.217, -10.286], [-8.912, 3.119, -9.989], [-7.006, 0.727, -9.525], [-3.597, 2.495, -9.211], [-6.184, 3.045, -8.995], [-9.502, 3.218, -7.592], [-3.276, 0.045, -7.58], [-3.215, 3.232, -7.383], [-6.363, 5.25, -7.259], [0.008, 5.069, -7.181], [-6.341, 3.3, -7.104], [-1.576, 2.593, -6.594], [-1.608, 0.63, -6.546], [-7.996, 2.603, -6.455], [-8.024, 0.658, -6.381], [-4.763, 0.662, -6.371], [-4.727, 2.599, -6.348], [-4.774, -0.006, -4.583], [-4.77, 3.249, -4.529], [-1.612, -0.002, -4.637], [-1.582, 3.224, -4.676], [-7.971, -0.01, -4.552], [-7.987, 3.238, -4.592], [-6.377, 2.599, -3.682], [-6.377, 0.642, -3.682], [-3.188, 2.599, -3.682], [-3.188, 0.642, -3.682], [0.0, 2.599, -3.682], [0.0, 0.642, -3.682], [-3.188, 0.002, -1.841], [-3.188, 3.239, -1.841], [0.0, 0.002, -1.841], [0.0, 3.239, -1.841], [-6.377, 0.002, -1.841], [-6.377, 3.239, -1.841], [-4.783, 2.599, -0.92], [-4.783, 0.642, -0.92], [-1.594, 2.599, -0.92], [-1.594, 0.642, -0.92], [-7.971, 2.599, -0.92], [-7.971, 0.642, -0.92], [-1.594, 0.002, 0.92], [-1.594, 3.239, 0.92], [-7.971, 0.002, 0.92], [-7.971, 3.239, 0.92], [-4.783, 0.002, 0.92], [-4.783, 3.239, 0.92], [-3.188, 2.599, 1.841], [-3.188, 0.642, 1.841], [0.0, 2.599, 1.841], [0.0, 0.642, 1.841], [-6.377, 2.599, 1.841], [-6.377, 0.642, 1.841], [0.0, 0.002, 3.682], [0.0, 3.239, 3.682], [-6.377, 0.002, 3.682], [-6.377, 3.239, 3.682], [-3.188, 0.002, 3.682], [-3.188, 3.239, 3.682], [-1.601, 2.6, 4.598], [-1.602, 0.644, 4.595], [-7.961, 2.598, 4.593], [-7.959, 0.647, 4.572], [-4.788, 2.599, 4.621], [-4.788, 0.637, 4.624], [-7.924, 5.18, 6.376], [-1.621, 5.188, 6.416], [-4.813, 5.181, 6.456], [-7.934, 3.235, 6.431], [-1.619, 3.233, 6.451], [-4.805, 3.225, 6.486], [-9.533, 0.663, 7.199], [-9.546, 2.602, 7.319], [-3.218, 0.623, 7.387], [-3.205, 2.602, 7.406], [-6.398, 0.626, 7.414], [-6.393, 2.589, 7.463], [-9.453, 5.169, 8.935], [-9.489, 3.256, 9.106], [-6.463, 5.186, 9.263], [-3.236, 3.169, 9.299], [-3.25, 5.254, 9.413], [-6.411, 3.211, 9.323], [-1.412, 0.692, 9.878], [-1.463, 2.719, 10.265], [-8.042, 0.586, 10.289], [-5.013, 0.605, 10.405], [-8.07, 2.843, 10.724], [-4.899, 2.719, 10.72], [-0.281, 0.265, 11.573], [-6.516, 0.33, 12.253], [-1.618, 2.949, 12.99], [-6.432, 2.922, 13.155], [-4.079, 4.2, 13.22], [-8.721, 1.741, 13.45], [-1.801, 0.341, 13.708], [-8.767, 4.279, 14.325], [-4.16, 1.611, 14.352], [-0.778, 1.778, 15.865], [-5.632, 4.328, 15.721], [-7.209, 1.59, 15.786], [-2.546, 4.08, 15.878], [-8.843, 4.286, 17.237], [-4.112, 1.607, 17.247], [-1.686, 0.354, 18.143], [-6.464, 2.961, 18.13], [-8.81, 1.683, 18.22], [-4.095, 4.215, 18.205], [-1.672, 2.946, 19.057], [-6.447, 0.35, 19.089], [-3.26, 0.436, 20.54], [-8.033, 3.059, 20.578], [-0.1, 0.272, 20.55], [-4.892, 2.856, 20.539], [-1.674, 2.926, 21.955], [-6.473, 0.359, 21.97], [-4.084, 4.209, 22.932], [-8.88, 1.654, 22.962], [-1.656, 0.329, 22.92], [-6.434, 2.958, 22.91]]}}], "notes_on_the_results": {"notes": ["in cells 1 and 2 one or more of the contact's atoms have at least four N neighbours, as in their nitride, which the mixed layer's thickness can miss; the barrier is that of this reacted interface", "at electron barriers under 0.29 eV the Fermi level is inside r²SCAN's own conduction band, whose electrons may hold the barrier up", "in all of its cells the two crystals have mixed, so the interface isn't abrupt: the barrier there is that of the mixed layer found, and not of the contact's own crystal and face, and the interface energy includes the heat of that reaction, as far as this thin cell and short search let it go", "the search could add or remove atoms at the chemical potentials given, as if from a reservoir, and the interface energy includes what that gained; had the two crystals been their only source, with pure elements left over, the same cells would give 0.07 J/m², or less if those elements reacted in turn"]}, "run_times": ["structure search with the learned potential PET-MAD, 4 runs (82 to 143 atoms): 299 to 951 s each on 16 vCPUs (AMD EPYC, Intel Xeon).", "r²SCAN relaxation in our DFT code, 2 runs (82 to 130 atoms): 147 to 524 s each on 16 vCPUs (AMD EPYC).", "r²SCAN single point in our DFT code (82 atoms): 265 s on 16 vCPUs (AMD EPYC).", "r²SCAN single point in our DFT code (130 atoms): 293 s on 16 vCPUs (AMD EPYC)."]}